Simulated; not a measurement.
{"formula": "Y3Mg2RhPt2Zn", "space_group": "Amm2", "property": "orbital make-up of the electronic states", "method": {"name": "r²SCAN, with Löwdin's projections of the states", "program": "our DFT code", "known_error": "In our tests on 61 crystals, our DFT code and VASP agreed within 0.05 eV on a centre and 1 point on a share nine times in ten, but another choice of orbitals often changes a share by 10 to 60% of itself, and typically moves a centre by 0.1 eV, or by 0.3 for an early metal's d and 0.7 for a metal's p."}, "notes": ["Our DFT code projects the states on free atoms' orbitals, made orthogonal by Löwdin's method, and our own script averages over energy, so counts and shares are approximate.", "A shell's centre is the mean energy of the middle 80% of its filled states, over all its element's atoms, and its marks are the means around their 10% and 90% points. Its count includes its share of the bonds, so a formally empty shell has one too.", "In our tests against measurement (in arXiv:1505.05245 and arXiv:2007.11150), r²SCAN put the d states of Zn and Cd 1.6 to 3.2 eV too high.", "Energies are from the Fermi level, and states are counted down to −12 eV, or −17 for Y 4d and Zn 3d. A shell may have gaps between its marks, so its centre is a mean and needn't be a level. Weight in a distant band can pull a mark far out, and the centre too.", "Densities of states are of both spins, and are converged to about 5%, except beside narrow peaks and in dips. Those at the Fermi level are averaged over about 0.1 eV, so beside a steep edge they take in its tail.", "The rest of the states lies in shells that aren't named, such as most elements' outer s, or in no orbital, as between the atoms. Most metals' empty p shells aren't projected on, so their neighbours' counts and shares take in part of that weight.", "The d shell of Y is wide enough to take in part of the neighbours' states, so its weight in the filled states and at the Fermi level can be too high.", "These states are calculated without spin–orbit coupling, which would split Pt 5d."], "structure": {"cell": {"a": 3.948, "b": 12.684, "c": 7.355}, "sites": [["Y", "2a", 0, 0, 0], ["Y", "4d", 0, 0.1964, 0.3633], ["Mg", "4e", 0.5, 0.1188, 0.6952], ["Rh", "2a", 0, 0, 0.5538], ["Pt", "4e", 0.5, 0.17, 0.067], ["Zn", "2b", 0.5, 0, 0.3258]], "relaxed_in": "r²SCAN", "starting_structure": "a calculated one from the Open Quantum Materials Database"}, "values": {"filled_shells": {"Y 4d": {"electrons_per_atom": 2.2, "centre_eV": -2.57, "lower_mark_eV": -4.8, "upper_mark_eV": -0.3}, "Rh 4d": {"electrons_per_atom": 8.8, "centre_eV": -2.33, "lower_mark_eV": -3.4, "upper_mark_eV": -1.3}, "Pt 5d": {"electrons_per_atom": 9.1, "centre_eV": -3.59, "lower_mark_eV": -4.3, "upper_mark_eV": -2.7}, "Zn 3d": {"electrons_per_atom": 10.0, "centre_eV": -7.23, "lower_mark_eV": -7.3, "upper_mark_eV": -7.2}}, "states_at_the_fermi_level_per_eV_per_atom": 0.53, "mean_states_per_eV_per_atom_in_ranges_from_the_fermi_level": {"−1.5 to 0 eV": 0.44, "−0.3 to 0 eV": 0.56, "0 to 0.3 eV": 0.65, "0 to 1.5 eV": 0.64}, "shares_at_the_fermi_level_percent": {"Y 4d": 49, "Rh 4d": 7, "Pt 5d": 5, "the rest": 39}, "states_at_the_fermi_level_per_eV_per_atom_of_its_element": {"Y 4d": 0.78, "Rh 4d": 0.33, "Pt 5d": 0.13, "Zn 3d": 0.006}}, "ground_state": {"method": "r²SCAN", "program": "our DFT code", "energy_above_hull_meV_per_atom": 17, "magnetic_order": "none"}, "notes_on_the_results": {"notes": ["Within 1.5 eV of the Fermi level the density of states, per eV and atom and averaged over about 0.1 eV, is highest (0.80) at +0.30 eV. Within 1.5 eV of the Fermi level it is lowest (0.29) at −0.70 eV."]}, "run_times": {"this_property": ["Our DFT code, r²SCAN single point with density of states (9 atoms, 324 k-points, 2,057-point k-mesh for the density of states): 52 s on 16 vCPUs (AMD EPYC)."]}}